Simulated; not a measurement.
{"formula": "C9H13NO3", "space_group": "P2_1", "property": "band gap", "method": {"name": "HSE06, without phonons or spin–orbit coupling, but for the values that name the coupling", "program": "dft", "known_error": "In our tests on crystals of molecules or rare-gas atoms, HSE06's gap was 2 to 4.6 eV narrower than our G₀W₀'s and 3.8 narrower than one measured band gap, though 0.3 above one edge of absorption."}, "notes": ["HSE06's band edges were sought on its k-mesh, at points where the ground state's bands lie at or near their edges, and where its own levels pointed to a narrower gap. So a place that symmetry doesn't fix is usually taken from those bands, and is only rough.", "Coordinates of k are in the reciprocal axes of the conventional cell."], "structure": {"cell": {"a": 7.756, "b": 6.636, "c": 8.572, "beta": 98.31}, "sites": [["C", "2a", 0.0914, 0, 0.4492], ["C", "2a", 0.135, 0.9845, 0.7441], ["C", "2a", 0.1427, 0.9654, 0.3017], ["C", "2a", 0.1876, 0.926, 0.5873], ["C", "2a", 0.2433, 0.1648, 0.8078], ["C", "2a", 0.2973, 0.8543, 0.2964], ["C", "2a", 0.3165, 0.3739, 0.0464], ["C", "2a", 0.3357, 0.8105, 0.5788], ["C", "2a", 0.39, 0.7747, 0.4333], ["H", "2a", -0.0039, 0.0269, 0.7254], ["H", "2a", 0.0266, 0.5864, 0.5455], ["H", "2a", 0.0761, 0.348, 0.9116], ["H", "2a", 0.0836, 0.7164, 0.8338], ["H", "2a", 0.1397, 0.1402, 0.0238], ["H", "2a", 0.2381, 0.2841, 0.7196], ["H", "2a", 0.2649, 0.4287, 0.1502], ["H", "2a", 0.2653, 0.8501, 0.0669], ["H", "2a", 0.3508, 0.5007, 0.9766], ["H", "2a", 0.3787, 0.1184, 0.8391], ["H", "2a", 0.4083, 0.7463, 0.6846], ["H", "2a", 0.4313, 0.2813, 0.082], ["H", "2a", 0.5048, 0.684, 0.4258], ["O", "2a", 0.0504, 0.0294, 0.1672], ["O", "2a", 0.1663, 0.8314, 0.8608], ["O", "2a", 0.357, 0.8249, 0.1562], ["N", "2a", 0.1821, 0.2511, 0.9501]], "relaxed_in": "r²SCAN+rVV10", "starting_structure": "a measured one from the Crystallography Open Database"}, "values": {"band_gap_eV": 4.6, "gap_type": "indirect, but nearly direct", "valence_top_at": "zone-boundary point k = (0, 0, 0.5)", "conduction_bottom_at": "zone-boundary point k = (0.5, 0, 0)", "least_direct_gap_eV": 4.63, "least_direct_gap_at": "near k = (0.37, 0, 0.3)", "band_gap_with_spin_orbit_eV": 4.6}, "ground_state": {"method": "r²SCAN+rVV10", "program": "dft", "energy_above_hull_meV_per_atom": 159, "band_gap_eV": 3.78, "magnetic_order": "none"}, "notes_on_the_results": {"notes": ["Spin–orbit coupling doesn't change the gap in r²SCAN on this structure, and so is taken not to change HSE06's."]}, "run_times": {"this_property": ["HSE06 single point with band energies (52 atoms, 18 k-points, bands at 7 k-points): 38 s on 16 vCPUs (AMD EPYC).", "r²SCAN single point, 2 runs (52 atoms): 9 s (24 k-points) and 15 s (90 k-points) on 16 vCPUs (AMD EPYC).", "r²SCAN single point with band energies, 2 runs (52 atoms, 24 k-points): 20 s (bands at 53 k-points) and 66 s (bands at 75 k-points) on 16 vCPUs.", "r²SCAN+SOC single point with band energies (52 atoms, 24 k-points, with a search for the band edges over many further k-points): 90 s on 16 vCPUs (AMD EPYC).", "Together these used 63 vCPU-minutes.", "Of these, the runs added for a study of the band edges with spin–orbit coupling (methods run: r²SCAN, r²SCAN+SOC) used 53 vCPU-minutes.", "A calculation may also rest on runs that weren't added for it."]}}